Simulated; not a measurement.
{"formula": "RhOF", "space_group": "P2_1", "property": "relaxed structure and formation energy", "method": {"name": "r²SCAN", "program": "dft", "known_error": "On oxides and halides in our tests, it missed measured formation enthalpies by 0.07 eV per atom and volumes by 1% on average. Its competing phases and elements may have used any of our builds. Put on one zero, their energies agreed within 0.13 meV per atom in nine of ten, but about one magnetic run in fifty ended in another state."}, "notes": ["A learned potential took the relaxation's first steps, and DFT finished it. No distortion of lower symmetry was looked for, except any that an order of spins or orbitals brings, so the crystal may be unstable against one.", "The hull is built from a list of measured and predicted phases of these elements, in the same method. Most of those were relaxed by a learned potential and then loosely by DFT, which in a few left the potential's cell as it was.", "In our tests the cohesive energies of 22 transition metals missed by 0.4 eV per atom on average, and a compound carries its elements' errors in proportion.", "A label such as Rh1 counts that element's sites, in the structure's order.", "The formation energy is relative to fcc Rh, O₂ molecules and F₂ molecules.", "Our list of phases has no other structure of this formula, so none was compared.", "Its gap is called direct or indirect in the zone of the magnetic cell, which is twice as large as the crystal's primitive cell and folds its bands.", "The calculation leaves out spin–orbit coupling, which is strong on Rh, and can change or remove the moments, and with them the order and any gap.", "r²SCAN can choose the wrong magnetic order, or give one to a crystal that really has none."], "caution": "Some of these results are doubtful; see the notes after them.", "structure": {"cell": {"a": 4.6, "b": 4.698, "c": 6.437, "beta": 93.01}, "sites": [["Rh", "2a", 0.2162, 0, 0.1266], ["Rh", "2a", 0.2793, 0.9336, 0.6228], ["O", "2a", 0.0666, 0.8007, 0.8737], ["O", "2a", 0.4441, 0.1196, 0.3724], ["F", "2a", 0.0215, 0.7553, 0.3945], ["F", "2a", 0.4955, 0.6407, 0.146]], "relaxed_in": "r²SCAN", "before_relaxation": {"source": "a calculated one from the Open Quantum Materials Database", "space_group": "P4_12_12", "cell": {"a": 4.67, "c": 6.381}, "sites": [["Rh", "4a", 0.0303, 0.0303, 0], ["O", "4a", 0.3229, 0.3229, 0], ["F", "4a", 0.7128, 0.7128, 0]]}}, "values": {"formation_energy_eV_per_atom": -1.205, "energy_above_hull_meV_per_atom": 96, "cohesive_energy_eV_per_atom": 4.26, "band_gap_eV": 0.33, "gap_is_direct": false, "least_direct_gap_eV": 0.37, "density_g_per_cm3": 6.59, "volume_Å3_per_atom": 11.58, "magnetic_order": "antiferromagnetic", "kind_of_order_is_decided_in_this_method": false, "net_moment_μB_per_formula_unit": 0.0, "dimensions_of_bonding": 3, "is_polar": true, "nearest_neighbours_Å": {"Rh–O": 1.92, "Rh–F": 2.02}, "neighbours": {"Rh1": "3 O (1 at 1.92, 1 at 1.93 and 1 at 1.97 Å) and 3 F (1 at 2.12, 1 at 2.29 and 1 at 2.35 Å) [RhO₃F₃ octahedron, uneven bonds, angles 73 to 104°]", "Rh2": "3 O (1 at 1.95, 1 at 2.02 and 1 at 2.03 Å) and 3 F (2 at 2.02 and 1 at 2.05 Å) [RhO₃F₃ octahedron, angles 79 to 100°]", "O1": "3 Rh (1 at 1.92, 1 at 1.97 and 1 at 2.03 Å)", "O2": "3 Rh (1 at 1.93, 1 at 1.95 and 1 at 2.02 Å)", "F1": "3 Rh (1 at 2.02, 1 at 2.05 and 1 at 2.29 Å)", "F2": "3 Rh (1 at 2.02, 1 at 2.12 and 1 at 2.35 Å)"}, "shortest_distances_of_other_pairs_Å": {"Rh–Rh": 3.21}, "lowest_mixture_of_other_formulas": [{"formula": "Rh2O3", "space_group": "Pbcn", "share_of_atoms": 0.556, "formation_energy_eV_per_atom": -0.894, "structure_is_from": "the Materials Project"}, {"formula": "RhF3", "space_group": "R-3c", "share_of_atoms": 0.444, "formation_energy_eV_per_atom": -1.811, "structure_is_from": "the Materials Project"}], "energy_above_that_mixture_meV_per_atom": 96}, "notes_on_the_results": {"notes": ["As its structure relaxed, its spins took another pattern, or gathered on other atoms, than in any order that was first compared. In most such crystals with a gap, another of our runs found a state with parallel spins that lay nearly as low, or lower. So its lead over parallel spins may not measure their coupling, and the kind of order isn't decided.", "The crystal's relaxation began in space group P4_12_12 with 12 atoms in the primitive cell, and didn't keep that symmetry.", "Through its 3 O and 3 F, each Rh shares edges with 2 Rh, and corners with 8 Rh (Rh–O/F–Rh 123 to 136°).", "Against the structure on which the magnetic orders were first compared, the lowest one's relaxation strains the crystal by up to 3.1% and shifts atoms by up to 0.27 Å.", "Without a U, the gap in r²SCAN of a compound with moments on an open d shell can be several times too narrow."]}, "run_times": {"relaxation_and_ground_state": ["The learned potential PET-MAD, first guess at the structure, which DFT may not use (12 atoms): 12 s on 4 vCPUs (Intel Xeon).", "r²SCAN single point, 8 runs (12 atoms): from 8 s (150 k-points, light settings) to 23 s (150 k-points, spin-polarised, light settings) on 4 vCPUs (AMD EPYC), summing to 2.1 min.", "r²SCAN single point, 14 runs (spin-polarised): from 11 s (24 atoms, 96 k-points, light settings) to 2.2 min (24 atoms, 400 k-points) on 16 vCPUs (AMD EPYC), summing to 7.8 min.", "r²SCAN relaxation, 5 runs (spin-polarised): from 22 s (12 atoms, 256 k-points, 7 steps) to 2.1 min (24 atoms, 128 k-points, 10 steps) on 16 vCPUs (AMD EPYC), summing to 6.3 min.", "r²SCAN single point with band energies, 2 runs (24 atoms, 400 k-points, spin-polarised): 55 s (bands at 21 k-points) and 83 s (bands at 163 k-points) on 16 vCPUs (AMD EPYC).", "Together these used 4.5 vCPU-hours."]}}